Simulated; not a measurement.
{"formula": "LiHSO4", "space_group": "P2_1/c", "property": "effective masses", "method": {"name": "r²SCAN+rVV10 without spin–orbit coupling or phonons, as the bare bands' conductivity masses, averaged over each edge's carriers at 300 K", "program": "The DFT code and BoltzTraP2 26.3.1"}, "notes": ["The layers lie in the bc plane.", "A carrier's mass is the harmonic mean over directions.", "The distance to the next band is the least at one k-point, among the states within 0.1 eV of the edge.", "Coordinates of k are in the reciprocal axes of the conventional cell.", "The remaining notes are on the crystal's structure and ground state.", "The gap in r²SCAN+rVV10 is typically 20 to 30% too narrow, by our tests."], "caution": "Some of these results are doubtful; see the notes after them.", "structure": {"cell": {"a": 4.928, "b": 7.199, "c": 8.563, "beta": 92.77}, "sites": [["Li", "4e", 0.0128, 0.1978, 0.0047], ["H", "4e", 0.3427, 0.6166, 0.2684], ["S", "4e", 0.2901, 0.5164, 0.7887], ["O", "4e", 0.1793, 0.5083, 0.6265], ["O", "4e", 0.1936, 0.1336, 0.3825], ["O", "4e", 0.2506, 0.7001, 0.8582], ["O", "4e", 0.3955, 0.0024, 0.7165]], "relaxed_in": "r²SCAN+rVV10", "starting_structure": "a calculated one from the Materials Project"}, "values": {"electron_mass_mₑ": 0.61, "electron_masses_by_direction_mₑ": {"along b": 0.56, "at 40° from a": 0.63, "at 40° from the normal to the ab plane": 0.64}, "electron_mass_within_layers_mₑ": 0.6, "electron_density_of_states_mass_mₑ": 0.6, "effective_density_of_conduction_states_at_300_K_per_cm3": 1.2e+19, "conduction_bottom_at": "Γ", "distance_to_the_next_conduction_band_eV": 1.28, "hole_mass_mₑ": 10, "hole_masses_by_direction_mₑ": {"at 13° from the normal to the bc plane": 5.6, "at 13° from c": 14, "along b": 27}, "hole_mass_within_layers_mₑ": 17, "hole_density_of_states_mass_mₑ": 18, "effective_density_of_valence_states_at_300_K_per_cm3": 2e+21, "valence_top_at": "near k = (0.48, 0, −0.26)", "distance_to_the_next_valence_band_eV": 0.0}, "ground_state": {"method": "r²SCAN+rVV10", "program": "dft", "energy_above_hull_meV_per_atom": 0, "magnetic_order": "none"}, "notes_on_the_results": {"notes": ["The valence band comes within 0.02 eV of its top at Γ too."], "on_the_method": {"known_error": "We have no test on bands as narrow as its holes', whose masses depend strongly on the functional, and whose real carriers often hop as small polarons, while in our tests the electrons' masses of 12 semiconductors were 8% off HSE06's."}}, "run_times": {"this_property": ["r²SCAN+rVV10 single point with band energies, 5 runs (28 atoms, 36 k-points): from 7 s (bands at 57 k-points) to 33 s (bands at 155 k-points) on 16 vCPUs, summing to 1.8 min.", "r²SCAN+rVV10 single point with band energies (28 atoms, 36 k-points, bands at 1 k-point): 13 s on 4 vCPUs (AMD EPYC).", "BoltzTraP2, band interpolation and Boltzmann transport (28 atoms, 9 bands, 468 irreducible k-points): 6 s on 4 vCPUs (AMD EPYC).", "Together these used 31 vCPU-minutes."]}}